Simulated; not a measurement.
{"formula": "C10H10Cl2N2O4", "space_group": "P2_1/c", "property": "Bader charges", "method": {"name": "r²SCAN+rVV10, with Bader's analysis of the density", "program": "our DFT code", "known_error": "In our tests on over 100 crystals, our DFT code's and VASP's mean charges of an element differed by 0.01 e in the median, and by about 0.3 e at most, in perchlorates, where our DFT code's match a calculation with all the electrons."}, "notes": ["Sites are numbered by element in the order of the structure's list, and are given only where an element's atoms differ by 0.05 e or more.", "A Bader charge is not an oxidation state: in a salt it's usually smaller, and in an alloy it also counts how the atoms share the space.", "Our own script averages the atoms' charges, and gives any maximum of the density on a bond between two like atoms of a non-metal or metalloid to those atoms.", "The remaining notes are on the crystal's structure and ground state.", "In a crystal of molecules, the gap in r²SCAN+rVV10 was typically 35 to 45% narrower than by G₀W₀ in our tests."], "values": {"mean_charges_e": {"C": 0.53, "H": 0.29, "O": -1.25, "N": -1.32, "Cl": -0.25}, "charges_of_unlike_sites_e": {"C1": 0.06, "C2": 0.04, "C3": 0.62, "C4": 0.36, "C5": 1.56, "H1": 0.09, "H2": 0.08, "H3": 0.66, "H4": 0.5, "H5": 0.1}, "mean_basin_volumes_Å3": {"C": 7.9, "H": 4.0, "O": 15.9, "N": 12.6, "Cl": 26.1}}, "structure": {"cell": {"a": 8.805, "b": 5.084, "c": 12.632, "beta": 112.86}, "sites": [["C", "4e", 0.0237, 0.197, 0.434], ["C", "4e", 0.1185, 0.5465, 0.109], ["C", "4e", 0.144, 0.1564, 0.5438], ["C", "4e", 0.3727, 0.5995, 0.8951], ["C", "4e", 0.4694, 0.1439, 0.3953], ["H", "4e", 0.2104, 0.5828, 0.194], ["H", "4e", 0.242, 0.5466, 0.8584], ["H", "4e", 0.3362, 0.203, 0.1681], ["H", "4e", 0.3478, 0.6177, 0.5117], ["H", "4e", 0.3946, 0.7381, 0.8361], ["O", "4e", 0.2784, 0.187, 0.0829], ["O", "4e", 0.4403, 0.2333, 0.8043], ["N", "4e", 0.4141, 0.722, 0.0063], ["Cl", "4e", 0.0536, 0.0562, 0.8494]], "relaxed_in": "r²SCAN+rVV10", "starting_structure": "a measured one from the Crystallography Open Database"}, "ground_state": {"method": "r²SCAN+rVV10", "program": "our DFT code", "energy_above_hull_meV_per_atom": 241, "magnetic_order": "none"}, "run_times": {"this_property": ["Our DFT code, r²SCAN+rVV10 single point with Bader charges (56 atoms, 80 k-points): 23 s on 16 vCPUs (AMD EPYC)."]}}